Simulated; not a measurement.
{"formula": "Rb4Ce3PaS8", "space_group": "R-3m", "property": "orbital make-up of the electronic states", "method": {"name": "r²SCAN+rVV10, with Löwdin's projections of the states", "program": "our DFT code", "known_error": "In our tests on 61 crystals, our DFT code and VASP agreed within 0.05 eV on a centre and 1 point on a share nine times in ten, but another choice of orbitals often changes a share by 10 to 60% of itself, and typically moves a centre by 0.1 eV, or by 0.3 for an early metal's d and 0.7 for a metal's p."}, "notes": ["Our DFT code projects the states on free atoms' orbitals, made orthogonal by Löwdin's method, and our own script averages over energy, so counts and shares are approximate.", "A shell's centre is the mean energy of the middle 80% of its filled states, over all its element's atoms, and its marks are the means around their 10% and 90% points. Its count includes its share of the bonds, so a formally empty shell has one too.", "Energies are from the Fermi level, and states are counted down to −12 eV, or −17 for Rb 4p, Ce 5d, Pa 6d and S 3p. A shell may have gaps between its marks, so its centre is a mean and needn't be a level. Weight in a distant band can pull a mark far out, and the centre too.", "In reality the 5f states of Pa are much changed by spin–orbit coupling and by correlation, which are left out, so their figures are only a rough guide.", "Densities of states are of both spins, and are converged to about 5%, except beside narrow peaks and in dips. Those at the Fermi level are averaged over about 0.1 eV, so beside a steep edge they take in its tail.", "The empty d shell of Rb isn't projected on, though those of Ca, Sr and Ba are. So the other atoms' figures take in part of that weight, and can read up to about a fifth higher than they would beside one of those three.", "The rest of the states lies in shells that aren't named, such as most elements' outer s, or in no orbital, as between the atoms. Most metals' empty p shells aren't projected on, so their neighbours' counts and shares take in part of that weight.", "The d shells of Ce and Pa are wide enough to take in part of the neighbours' states, so their weight in the filled states and at the Fermi level can be too high.", "These states are calculated without spin–orbit coupling, which would split Ce 4f and Rb 4p.", "The remaining notes are on the crystal's structure and ground state.", "Few compounds of Pa have been made, so a missing competing phase is likelier than usual.", "r²SCAN leaves the 4f electron of trivalent Ce at the Fermi level, which can make an insulator a metal. A partly filled 4f shell has several states in r²SCAN, and a calculation can end in one that is up to 0.1 eV per atom above the lowest.", "A partly filled 5f shell has several states in r²SCAN, and a calculation can end in one that is up to 0.1 eV per atom above the lowest, with another gap and another ranking of the magnetic orders.", "r²SCAN puts the filled 5f levels of protactinium too high and the empty ones too low, which can close a gap, and then makes its magnetic order unreliable.", "r²SCAN+rVV10 can give a metal moments that are too large, or that the real one lacks, and can choose the wrong order."], "caution": "The crystal's structure or ground state is in some doubt; see the notes after the results.", "values": {"filled_shells": {"Rb 4p": {"electrons_per_atom": 6.0, "centre_eV": -12.73, "lower_mark_eV": -13.4, "upper_mark_eV": -12.4}, "Ce 5d": {"electrons_per_atom": 1.7, "centre_eV": null, "lower_mark_eV": null, "upper_mark_eV": -2.6}, "Ce 4f": {"electrons_per_atom": 1.2, "centre_eV": -0.99, "lower_mark_eV": -3.2, "upper_mark_eV": -0.6}, "Pa 6d": {"electrons_per_atom": 2.3, "centre_eV": null, "lower_mark_eV": null, "upper_mark_eV": -3.5}, "Pa 5f": {"electrons_per_atom": 1.9, "centre_eV": -1.34, "lower_mark_eV": -3.9, "upper_mark_eV": -0.1}, "S 3p": {"electrons_per_atom": 4.8, "centre_eV": -4.03, "lower_mark_eV": -4.9, "upper_mark_eV": -3.3}}, "states_at_the_fermi_level_per_eV_per_atom": 0.5, "mean_states_per_eV_per_atom_in_ranges_from_the_fermi_level": {"−1.5 to 0 eV": 0.21, "−0.3 to 0 eV": 0.21, "0 to 0.3 eV": 1.14, "0 to 1.5 eV": 2.07}, "shares_at_the_fermi_level_percent": {"Ce 4f": 32, "Pa 5f": 27, "Ce 5d": 23, "Pa 6d": 7, "S 3p": 4, "the rest": 7}, "states_at_the_fermi_level_per_eV_per_atom_of_its_element": {"Ce 5d": 0.61, "Ce 4f": 0.86, "Pa 6d": 0.54, "Pa 5f": 2.14, "S 3p": 0.037}}, "structure": {"cell": {"a": 8.416, "c": 22.834}, "sites": [["Rb", "3a", 0, 0, 0], ["Rb", "9e", 0.5, 0, 0], ["Ce", "9d", 0.5, 0, 0.5], ["Pa", "3b", 0, 0, 0.5], ["S", "6c", 0, 0, 0.2339], ["S", "18h", 0.1617, 0.8383, 0.5663]], "relaxed_in": "r²SCAN+rVV10", "starting_structure": "a calculated one from the Alexandria database"}, "ground_state": {"method": "r²SCAN+rVV10", "program": "our DFT code", "energy_above_hull_meV_per_atom": 23, "magnetic_order": "ferromagnetic"}, "notes_on_the_results": {"notes": ["Part of Ce 5d lies far down, among the s bands, which pull its lower mark down to −13.1 eV, and can pull its centre too, which comes out at −5.08 eV, so neither is given as a value.", "Part of Pa 6d lies far down, among the s bands, which pull its lower mark down to −14.0 eV, and can pull its centre too, which comes out at −5.86 eV, so neither is given as a value.", "Within 1.5 eV of the Fermi level the density of states, per eV and atom and averaged over about 0.1 eV, is highest (4.61) at +1.15 eV. It stays above half of that from +0.98 to +1.38 eV. Unaveraged, it is under 0.002, as in a gap or a very light band, from about −3.02 to −0.92 eV.", "The remaining notes are on the crystal's structure and ground state.", "The ground state's moments on protactinium are the spins alone, without the orbital moments that spin–orbit coupling brings. The real moments on protactinium, and their order, may be quite different, or they may vanish."]}, "run_times": {"this_property": ["Our DFT code, r²SCAN+rVV10 single point with density of states (16 atoms, 5×5×5 k-mesh, 10×10×10 k-mesh for the density of states, spin-polarised): 32 min on 16 vCPUs (Intel Xeon)."]}}